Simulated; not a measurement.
{"formula": "KZnB3O6", "space_group": "P-1", "property": "refractive index and optical absorption", "method": {"name": "r²SCAN by independent particles, moved to HSE06's gap, without excitons, local fields, phonons or spin–orbit coupling", "program": "dft", "known_error": "In our tests on 54 crystals with direct gaps over 1.2 eV, it missed the refractive index measured below the gap by 3% on average, while Abbe numbers were about a quarter too high, and absorption near the edge was often only half the measured."}, "notes": ["Local fields, which are strong in a molecule or a molecular ion, would lower the index most along its bonds, and can halve the birefringence.", "The onsets share the error of HSE06's gap. In our tests on 19 crystals other than halides to which it gave over 6 eV, HSE06 missed the measured gap, mostly an edge of absorption, by 0.65 eV on average, and was usually too narrow.", "The remaining notes are on the crystal's structure and ground state.", "The gap in r²SCAN is typically 20 to 30% too narrow, by our tests."], "structure": {"cell": {"a": 6.737, "b": 6.927, "c": 7.058, "alpha": 63.16, "beta": 72.05, "gamma": 68.97}, "sites": [["K", "2i", 0.2413, 0.2049, 0.4212], ["Zn", "2i", 0.1733, 0.8522, 0.1284], ["B", "2i", 0.2033, 0.3165, 0.8331], ["B", "2i", 0.2555, 0.6805, 0.5662], ["B", "2i", 0.4039, 0.5055, 0.9057], ["O", "2i", 0.1292, 0.1389, 0.8815], ["O", "2i", 0.1761, 0.4931, 0.6342], ["O", "2i", 0.2198, 0.8513, 0.3798], ["O", "2i", 0.3032, 0.3276, 0.9675], ["O", "2i", 0.3585, 0.5832, 0.0841], ["O", "2i", 0.3617, 0.6862, 0.7013]], "relaxed_in": "r²SCAN", "starting_structure": "a measured one from the Crystallography Open Database"}, "values": {"refractive_index_at_long_wavelengths": 1.56, "electronic_permittivity": 2.43, "refractive_index_at_589_nm": 1.57, "refractive_index_at_589_nm_by_polarisation": {"at 53° from a": 1.51, "at 28° from b": 1.59, "at 30° from c": 1.61}, "birefringence_at_long_wavelengths": 0.099, "birefringence_at_589_nm": 0.102, "abbe_number": 74, "onset_of_direct_absorption_at_1_per_μm_eV": 6.76, "onset_above_band_gap_eV": 0.35, "onset_of_direct_absorption_at_10_per_μm_eV": 7.81, "direct_absorption_at_589_nm_per_μm": 0, "efficiency_of_an_ideal_solar_cell_0.5_μm_thick_by_direct_absorption_percent": 0.0}, "ground_state": {"method": "r²SCAN", "program": "dft", "energy_above_hull_meV_per_atom": 6, "magnetic_order": "none"}, "notes_on_the_results": {"notes": ["Every transition is moved up by 1.28 eV, which makes the least direct gap 6.57 eV, as in HSE06. The band gap in HSE06 is 6.41 eV, and without phonons nothing is absorbed between the two.", "The transition across r²SCAN's least direct gap, at Γ, is forbidden or nearly so: its Kane energy 2|p|²/m is under 0.01 eV. The first transition at that point whose mean Kane energy is 1 eV or more lies 2.49 eV higher.", "Some polarisation reaches 1 per μm at 6.66 eV, and at 7.20 eV all of them do, a spread of 0.54 eV. The first polarisation lies at 39° from c and the last at 52° from b, 87° apart.", "Up to 14 eV, the mean ε₂, smoothed, has a peak of 2.4 at 10.1 eV."]}, "run_times": {"this_property": ["HSE06 single point with band energies (22 atoms, 3×3×3 k-mesh, bands at 8 k-points): 31 s on 16 vCPUs (AMD EPYC).", "r²SCAN single point with independent-particle optics, 2 runs (22 atoms, 64 k-points): 12 s (1 k-point for the optics, 40 empty bands) and 2.3 min (61 empty bands) on 16 vCPUs (AMD EPYC).", "Together these used 48 vCPU-minutes."]}}